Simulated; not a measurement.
{"formula": "Nb2VRh9", "space_group": "P4/mmm", "property": "plasma frequency and Fermi velocity", "method": {"name": "r²SCAN", "program": "The DFT code and BoltzTraP2 26.3.1", "known_error": "In our tests on 28 metals, its plasma frequencies missed the measured ones by 13% in the median and were mostly too high, most of all in the magnets Fe and FeSn, at 1.7 and 2.6 times the measured."}, "notes": ["BoltzTraP2 interpolated the bands from 5325 irreducible k-points. The sums over the Fermi surface are at 300 K, without spin–orbit coupling. The plasma frequency is Drude's, unscreened. All electrons are taken to have one mean free path λ, which isn't calculated. Correlations that make electrons heavier are left out."], "structure": {"cell": {"a": 3.837, "c": 11.503}, "sites": [["Nb", "2g", 0, 0, 0.331], ["V", "1a", 0, 0, 0], ["Rh", "1c", 0.5, 0.5, 0], ["Rh", "2e", 0, 0.5, 0.5], ["Rh", "2h", 0.5, 0.5, 0.3311], ["Rh", "4i", 0, 0.5, 0.1605]], "relaxed_in": "r²SCAN", "starting_structure": "a calculated one from the Alexandria database"}, "values": {"plasma_frequency_eV": 5.2, "rms_fermi_velocity_1e5_m_per_s": 5.39, "resistivity_times_mean_free_path_1e-16_ohm_m2": 10.5, "lowest_plasma_frequency_eV": 4.82, "highest_plasma_frequency_eV": 5.37, "resistivity_times_mean_free_path_along_best_axis_1e-16_ohm_m2": 9.73, "resistivity_times_mean_free_path_along_worst_axis_1e-16_ohm_m2": 12.5}, "ground_state": {"method": "r²SCAN", "program": "dft", "energy_above_hull_meV_per_atom": 12, "magnetic_order": "none"}, "notes_on_the_results": {"notes": ["The plasma frequency is 5.37 eV in the ab plane and 4.82 along c, with a root mean square of 5.20. On their own k-mesh, these sums have 0.50 states per eV and atom at the Fermi level.", "The resistivity times λ is 9.73 × 10⁻¹⁶ Ω m² in the ab plane and 12.5 along c, with a harmonic mean of 10.5."]}, "run_times": {"this_property": ["r²SCAN single point with band energies (12 atoms, 256 k-points, bands at 56 k-points): 37 s on 4 vCPUs (Intel Xeon).", "r²SCAN single point with band energies, 18 runs (12 atoms, 256 k-points): from 8 s (bands at 315 k-points) to 53 s (bands at 761 k-points) on 16 vCPUs, summing to 7.2 min.", "BoltzTraP2, band interpolation and Boltzmann transport, 5 runs (12 atoms): from 7 s (12 bands, 56 irreducible k-points) to 52 s (13 bands, 1,944 irreducible k-points) on 4 vCPUs (AMD EPYC), summing to 94 s.", "BoltzTraP2, band interpolation and Boltzmann transport (12 atoms, 13 bands, 5,325 irreducible k-points): 2.8 min on 32 vCPUs (Intel Xeon).", "Together these used 3.5 vCPU-hours."]}}